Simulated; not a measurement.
{"material": "amorphous Zr₀.₆Ga₀.₄O₁.₈ on Si", "family": "amorphous insulators on silicon, germanium and other cubic channels", "design": {"channel": "Si", "host": "Zr", "guest": "Ga", "share": 0.4, "nitrogen": 0}, "what": "one cell of amorphous Zr₀.₆Ga₀.₄O₁.₈", "formula": "Ga16Zr24O72", "method": "Quenched from the melt with the learned potential PET-MAD, which also gave the vibrations, and relaxed with its cell in r²SCAN (our DFT code). The gap with vibrations is from one snapshot, so its difference from the gap at rest is noisy. A gap is at Γ. It passes over one filled level for every 20 anions, and up to as many empty ones that are spread over fewer than ten atoms. The optical permittivity is from r²SCAN in VASP.", "check_against_measurements": {"summary": "This method failed its check, against internal photoemission from one group on 12 channels and photoemission from seven groups on silicon. Between channels, a change in the insulator's conduction edge over the channel's valence edge was 0.68 eV off (root mean square), where 0.5 was allowed and predicting no change gives 0.70. A change of insulator was 0.69 eV off for electrons, against 0.64, and 0.87 for holes, against 0.92. Without silica, both were about twice as far off as predicting no change. Against internal photoemission, the conduction edges of insulators other than silica lay 0.5 eV too low on silicon, on average, and 0.5 eV too high on germanium. Barriers for holes were 0.7 eV too high on average, and Al₂O₃'s and HfO₂'s on silicon 0.9 to 2.3 eV too high. Nine of the alloy channels weren't compared, SiGe among them. The channel's gap, which the barrier for electrons subtracts, is unchecked, as are the density, the permittivity and the bonds.", "properties": {}}, "caveats": ["By our own rule, a cell is partly crystallised if its cations' strongest Bragg peak is over half a perfect crystal's. Glassy ones have 0.15 to 0.4 of it, and some lie between.", "The hybrid's gaps of these glasses can miss those of real films by about 2 eV either way. Silica's is 9.9 eV against a measured 8.9 (Afanas'ev and Stesmans, 2000)."], "quench_ps": 13.8, "partly_crystallised": false, "density_g_cm3": 5.4, "optical_permittivity_zz": 4.264, "gap_ev": {"r2scan": 4.204, "hse06": 5.306, "dielectric_dependent_pbe0": 5.91, "dielectric_dependent_pbe0_with_vibrations": 5.532}, "cations": {"Ga": {"anions_around": 4.688, "median_bond_angstrom": 1.904}, "Zr": {"anions_around": 6.542, "median_bond_angstrom": 2.131}}, "largest_force_left_ev_angstrom": 0.041, "structure_from_learned_potential": {"lattice_angstrom": [[11.221, 0.0, 0.0], [0.0, 11.221, 0.0], [0.0, 0.0, 11.221]], "sites_fractional": [["Zr", 0.1371, 0.9201, 0.9484], ["Ga", 0.0038, 0.6078, 0.8835], ["O", 0.9157, 0.1708, 0.1628], ["Zr", 0.364, 0.7366, 0.601], ["O", 0.4026, 0.4422, 0.8794], ["O", 0.3407, 0.4653, 0.2783], ["Zr", 0.1528, 0.2989, 0.5933], ["Zr", 0.6436, 0.4918, 0.2079], ["Zr", 0.8261, 0.7168, 0.1104], ["O", 0.2587, 0.1258, 0.5802], ["Zr", 0.6285, 0.043, 0.7627], ["O", 0.5263, 0.7712, 0.4878], ["O", 0.3929, 0.7177, 0.9893], ["O", 0.1749, 0.694, 0.6055], ["O", 0.1478, 0.5195, 0.8526], ["O", 0.0003, 0.8983, 0.8072], ["O", 0.6354, 0.3153, 0.1352], ["O", 0.057, 0.7868, 0.4359], ["O", 0.5239, 0.6154, 0.2919], ["Zr", 0.2969, 0.2919, 0.2678], ["O", 0.2921, 0.1094, 0.3345], ["O", 0.7885, 0.138, 0.7093], ["O", 0.5905, 0.6205, 0.8505], ["Zr", 0.316, 0.9694, 0.2053], ["O", 0.7406, 0.5527, 0.0635], ["Zr", 0.1566, 0.0234, 0.4547], ["O", 0.2694, 0.8967, 0.6075], ["O", 0.7343, 0.8908, 0.757], ["O", 0.5633, 0.2664, 0.5611], ["O", 0.096, 0.2024, 0.4405], ["O", 0.358, 0.6572, 0.77], ["Zr", 0.3803, 0.6261, 0.1632], ["Zr", 0.4252, 0.1785, 0.5037], ["Ga", 0.2445, 0.3889, 0.8503], ["O", 0.123, 0.2715, 0.2108], ["O", 0.2275, 0.8978, 0.3464], ["Zr", 0.5606, 0.8015, 0.3153], ["Zr", 0.7187, 0.3024, 0.4811], ["O", 0.4667, 0.0803, 0.6779], ["Ga", 0.8531, 0.8465, 0.8572], ["Ga", 0.9045, 0.8612, 0.3941], ["Zr", 0.8221, 0.2907, 0.8092], ["O", 0.7945, 0.3789, 0.629], ["O", 0.8346, 0.6945, 0.917], ["O", 0.9418, 0.7973, 0.2345], ["O", 0.4729, 0.2483, 0.3387], ["Ga", 0.1082, 0.8111, 0.2619], ["O", 0.6528, 0.9989, 0.5767], ["O", 0.8778, 0.4838, 0.8275], ["Zr", 0.5587, 0.1624, 0.2071], ["Ga", 0.3375, 0.1456, 0.9732], ["O", 0.9352, 0.5853, 0.4834], ["O", 0.1769, 0.8676, 0.1191], ["O", 0.2279, 0.0777, 0.0777], ["Ga", 0.898, 0.5154, 0.3412], ["Ga", 0.4769, 0.5337, 0.7651], ["O", 0.5228, 0.9937, 0.3412], ["Ga", 0.7334, 0.5493, 0.8999], ["Zr", 0.1427, 0.6078, 0.4455], ["O", 0.871, 0.8311, 0.5603], ["Ga", 0.6012, 0.9295, 0.0658], ["O", 0.9912, 0.0086, 0.3569], ["O", 0.7322, 0.8727, 0.384], ["O", 0.0019, 0.2523, 0.6926], ["O", 0.1364, 0.7453, 0.9022], ["O", 0.6522, 0.7925, 0.1472], ["O", 0.4823, 0.5229, 0.6066], ["O", 0.8544, 0.3582, 0.3538], ["O", 0.6252, 0.4339, 0.3885], ["O", 0.2452, 0.5464, 0.0623], ["Zr", 0.8303, 0.0841, 0.0283], ["Ga", 0.9292, 0.1192, 0.6248], ["O", 0.1222, 0.4578, 0.5339], ["O", 0.8208, 0.8999, 0.0113], ["O", 0.6921, 0.1679, 0.3435], ["O", 0.4764, 0.1925, 0.9072], ["O", 0.4102, 0.8058, 0.2175], ["Zr", 0.9511, 0.1981, 0.335], ["O", 0.4003, 0.2554, 0.1202], ["Ga", 0.5003, 0.7648, 0.8649], ["Ga", 0.2611, 0.6385, 0.9113], ["O", 0.785, 0.6071, 0.2669], ["Ga", 0.1104, 0.5687, 0.1524], ["O", 0.4646, 0.0244, 0.111], ["Ga", 0.3169, 0.0232, 0.7028], ["O", 0.7189, 0.6413, 0.636], ["O", 0.669, 0.3871, 0.8739], ["O", 0.198, 0.6701, 0.2578], ["O", 0.3301, 0.6213, 0.4585], ["Zr", 0.6781, 0.8113, 0.5963], ["O", 0.2706, 0.0157, 0.8588], ["O", 0.5031, 0.5045, 0.0922], ["Zr", 0.4474, 0.4768, 0.4401], ["O", 0.0517, 0.5068, 0.2903], ["O", 0.5614, 0.9155, 0.9101], ["O", 0.6916, 0.0484, 0.139], ["O", 0.2756, 0.3177, 0.7126], ["Zr", 0.0755, 0.2007, 0.0531], ["O", 0.9276, 0.2478, 0.9461], ["O", 0.989, 0.6163, 0.056], ["Ga", 0.6713, 0.0257, 0.4185], ["O", 0.0418, 0.0024, 0.5992], ["O", 0.9692, 0.6712, 0.7284], ["Zr", 0.8627, 0.55, 0.6401], ["O", 0.0125, 0.0377, 0.9985], ["O", 0.7134, 0.1428, 0.9052], ["O", 0.5096, 0.8135, 0.7039], ["Zr", 0.0398, 0.8143, 0.6378], ["O", 0.2111, 0.2664, 0.9513], ["O", 0.3247, 0.3303, 0.4717], ["Zr", 0.5264, 0.347, 0.9828], ["O", 0.8532, 0.1618, 0.4858]]}, "structure_after_r2scan": {"lattice_angstrom": [[10.823, 0.359, 0.184], [0.359, 11.183, 0.052], [0.184, 0.052, 11.338]], "sites_fractional": [["Zr", 0.1279, 0.9228, 0.9359], ["Ga", 0.006, 0.6132, 0.8883], ["O", 0.9446, 0.1903, 0.1733], ["Zr", 0.3631, 0.7065, 0.6041], ["O", 0.4171, 0.414, 0.8612], ["O", 0.3592, 0.4639, 0.2682], ["Zr", 0.117, 0.302, 0.577], ["Zr", 0.6506, 0.4745, 0.2046], ["Zr", 0.8418, 0.6877, 0.1287], ["O", 0.2889, 0.0931, 0.5443], ["Zr", 0.6183, 0.0428, 0.7819], ["O", 0.5253, 0.7649, 0.488], ["O", 0.3806, 0.7269, 0.991], ["O", 0.1773, 0.6636, 0.6157], ["O", 0.1537, 0.5148, 0.848], ["O", 0.9884, 0.9151, 0.8014], ["O", 0.6526, 0.3011, 0.1564], ["O", 0.0733, 0.7824, 0.4474], ["O", 0.5321, 0.6117, 0.285], ["Zr", 0.2944, 0.2953, 0.2744], ["O", 0.2532, 0.1128, 0.2788], ["O", 0.7841, 0.1343, 0.7574], ["O", 0.5947, 0.6512, 0.8385], ["Zr", 0.3118, 0.9708, 0.1749], ["O", 0.7451, 0.5473, 0.06], ["Zr", 0.161, 0.013, 0.443], ["O", 0.2505, 0.8709, 0.5842], ["O", 0.7131, 0.8752, 0.756], ["O", 0.5685, 0.2711, 0.6054], ["O", 0.0797, 0.1978, 0.4342], ["O", 0.3675, 0.6472, 0.7792], ["Zr", 0.3854, 0.6271, 0.1554], ["Zr", 0.4038, 0.2264, 0.5631], ["Ga", 0.2575, 0.3835, 0.8248], ["O", 0.1579, 0.3372, 0.1476], ["O", 0.2216, 0.8953, 0.3212], ["Zr", 0.5617, 0.8026, 0.3145], ["Zr", 0.7173, 0.3076, 0.5094], ["O", 0.4344, 0.0984, 0.7218], ["Ga", 0.8403, 0.8629, 0.8571], ["Ga", 0.9081, 0.8422, 0.4055], ["Zr", 0.829, 0.3157, 0.8152], ["O", 0.8015, 0.3925, 0.6387], ["O", 0.8465, 0.7222, 0.9433], ["O", 0.9453, 0.7824, 0.246], ["O", 0.4553, 0.2286, 0.3788], ["Ga", 0.1154, 0.8, 0.2426], ["O", 0.6243, 0.0063, 0.5942], ["O", 0.8789, 0.5012, 0.8328], ["Zr", 0.557, 0.1531, 0.2329], ["Ga", 0.3455, 0.114, 0.8896], ["O", 0.921, 0.6181, 0.4663], ["O", 0.1686, 0.8696, 0.1039], ["O", 0.2441, 0.0646, 0.0269], ["Ga", 0.9102, 0.4979, 0.3584], ["Ga", 0.5104, 0.5205, 0.7677], ["O", 0.5319, 0.9884, 0.344], ["Ga", 0.727, 0.5698, 0.9027], ["Zr", 0.1377, 0.6062, 0.4464], ["O", 0.8747, 0.84, 0.5725], ["Ga", 0.6253, 0.94, 0.0576], ["O", 0.9767, 0.9947, 0.3649], ["O", 0.7308, 0.8637, 0.4048], ["O", 0.9965, 0.2431, 0.7013], ["O", 0.1249, 0.7424, 0.8996], ["O", 0.6788, 0.8038, 0.1501], ["O", 0.4711, 0.5271, 0.6051], ["O", 0.8626, 0.3485, 0.3843], ["O", 0.6218, 0.4203, 0.3906], ["O", 0.2631, 0.5413, 0.0542], ["Zr", 0.8297, 0.1331, 0.0423], ["Ga", 0.9219, 0.1014, 0.6563], ["O", 0.0562, 0.4661, 0.5652], ["O", 0.7583, 0.9848, 0.949], ["O", 0.7068, 0.1619, 0.3625], ["O", 0.5034, 0.1648, 0.9149], ["O", 0.4153, 0.8048, 0.2111], ["Zr", 0.9155, 0.1687, 0.3485], ["O", 0.4225, 0.2587, 0.1412], ["Ga", 0.4785, 0.7788, 0.8626], ["Ga", 0.2616, 0.6318, 0.9135], ["O", 0.7966, 0.5744, 0.2642], ["Ga", 0.1283, 0.5148, 0.1549], ["O", 0.4837, 0.0216, 0.1272], ["Ga", 0.3416, 0.9725, 0.6712], ["O", 0.7176, 0.6401, 0.6265], ["O", 0.65, 0.4276, 0.8442], ["O", 0.197, 0.6518, 0.2488], ["O", 0.3263, 0.6315, 0.4428], ["Zr", 0.6777, 0.8104, 0.5932], ["O", 0.259, 0.983, 0.8201], ["O", 0.5163, 0.4953, 0.0807], ["Zr", 0.444, 0.4858, 0.4254], ["O", 0.0743, 0.4834, 0.3149], ["O", 0.5343, 0.9227, 0.915], ["O", 0.7119, 0.0573, 0.1547], ["O", 0.2694, 0.3109, 0.6778], ["Zr", 0.0981, 0.2104, 0.0392], ["O", 0.9511, 0.2729, 0.9471], ["O", 0.0019, 0.5882, 0.0652], ["Ga", 0.6617, 0.0245, 0.4388], ["O", 0.0496, 0.003, 0.5972], ["O", 0.9622, 0.6827, 0.7338], ["Zr", 0.8815, 0.559, 0.6368], ["O", 0.0021, 0.0487, 0.9984], ["O", 0.7171, 0.2454, 0.9468], ["O", 0.4649, 0.84, 0.7014], ["Zr", 0.053, 0.8162, 0.6422], ["O", 0.2259, 0.2464, 0.9045], ["O", 0.289, 0.3619, 0.4633], ["Zr", 0.5403, 0.3274, 0.9875], ["O", 0.8389, 0.1562, 0.5253]]}, "run_times": ["r²SCAN and HSE06 on the channel's crystal in our DFT code (8 atoms): 26 s on 16 vCPUs (Intel Xeon).", "melt, quench and vibrations of the glass with PET-MAD, 6 runs (112 atoms): 2,018 to 3,136 s each on 4 vCPUs (AMD EPYC).", "r²SCAN relaxation of the glass in our DFT code, 6 runs (112 atoms): 100 to 1,210 s each on 16 vCPUs (AMD EPYC, Intel Xeon).", "levels of the glass in our DFT code, once with HSE06 and twice with dielectric-dependent PBE0, 6 runs (112 atoms): 332 to 694 s each on 16 vCPUs (AMD EPYC, Intel Xeon).", "melt and quench of the insulator on the channel with PET-MAD, 10 runs (216 atoms): 695 to 1,770 s each on 16 vCPUs (AMD EPYC, Intel Xeon).", "r²SCAN relaxation of the stack in our DFT code, 10 runs (216 atoms): 104 to 413 s each on 16 vCPUs (AMD EPYC, Intel Xeon)."]}